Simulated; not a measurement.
{"formula": "RbSb2Po4", "space_group": "P-1", "property": "point defect", "of": {"defect": "Sb vacancy", "site": ["Sb", "2i", 0.1523, 0.2013, 0.5275]}, "method": {"name": "r²SCAN+rVV10 supercell at one k-point, searched from several starting structures in PBEsol, corrected for its size, and set against HSE06's band edges", "program": "VASP 6.6.1, with our DFT code for the band edges and the permittivity, and pydefect 0.10.1 for the correction", "known_error": "This sort of defect wasn't checked systematically, but donors' levels deeper than 0.1 eV were 0.4 eV from measured ones on average, and anion vacancies' 0.6 eV; formation energies were 0.5 eV off for Schottky and Frenkel pairs, nearly all in halides, and a like calculation of neutral oxygen vacancies was 0.8 eV off."}, "notes": ["Charges from +3 to −3 were calculated, in a supercell of 56 atoms whose images lie 13.3 Å apart. There, at one mean-value k-point, away from Γ, VASP relaxed 19 defect structures with PBEsol, and then, with r²SCAN+rVV10, the best at each charge that the defect held. A relaxation stops, often at its first step in the second functional, once it is predicted to gain under 4 meV more in the first or 8 meV in the second, and that gain is counted. One that runs out of steps may have up to 50 meV left. The size correction (after Kumagai and Oba) uses a static permittivity of 23 to 80 by axis. Of two sites it is on the one that is lowest at a charge of +1, by 0.32 eV in PBEsol. Its other charges were started only there, and on another site its levels may differ.", "The remaining notes are on the crystal's structure and ground state.", "Nearly all the compounds of Po from which the hull is built are copies of like elements' compounds, so a missing competing phase is likelier than usual.", "The ground state's band edges weren't searched for again with spin–orbit coupling, so its gap with that may be too wide. The ground state's two gaps alone don't show whether spin–orbit coupling has inverted the bands.", "Without spin–orbit coupling, the gap in r²SCAN+rVV10 of a compound of Pb, Bi or Po can be far wider than the real one, as it is in PbTe and Bi₂Te₃."], "caution": "Some of these results are doubtful; see the notes after them.", "values": {"host_band_gap_eV": 0.51, "stable_charges": [0, -1, -3], "further_charges_may_be_stable": true, "transition_levels": [{"charges": "0/-1", "above_valence_band_eV": 0.0, "below_conduction_band_eV": 0.51, "kind": "shallow acceptor"}, {"charges": "-1/-3", "above_valence_band_eV": 0.49, "below_conduction_band_eV": 0.02}], "formation_energy_with_fermi_level_at_valence_band_top_eV": {"0": 0.65, "-1": 0.66, "-3": 1.64}, "formation_energy_with_fermi_level_in_mid_gap_eV": 0.4, "growth_for_these_energies": {"favours_the_defect": "most", "chemical_potentials_from_elements_at_0_K_eV": {"Sb": -0.05}, "in_equilibrium_with": ["the phases into which the crystal would decompose, in its place", "solid Rb₂Po₃ (structure by analogy)", "solid Rb₂Po₅ (structure by analogy)", "solid Sb₈Po₉ (structure by analogy)"]}}, "structure": {"cell": {"a": 7.032, "b": 7.656, "c": 10.478, "alpha": 79.26, "beta": 83.03, "gamma": 74.39}, "sites": [["Rb", "2i", 0.1681, 0.1928, 0.0564], ["Sb", "2i", 0.1523, 0.2013, 0.5275], ["Sb", "2i", 0.4591, 0.6063, 0.6516], ["Po", "2i", 0.0883, 0.4925, 0.7103], ["Po", "2i", 0.2341, 0.8636, 0.3738], ["Po", "2i", 0.3374, 0.9441, 0.7648], ["Po", "2i", 0.3815, 0.6213, 0.0971]], "relaxed_in": "r²SCAN+rVV10", "starting_structure": "a guess, made by putting other elements into another crystal's structure, with its cell estimated from like compounds, by learned potentials and a fit to DFT's volumes"}, "ground_state": {"method": "r²SCAN+rVV10", "program": "our DFT code", "energy_above_hull_meV_per_atom": 18, "magnetic_order": "none"}, "notes_on_the_results": {"notes": ["Aligned by the mean electrostatic potential, HSE06's valence-band top lies 0.14 eV below r²SCAN+rVV10's, and its conduction-band bottom 0.06 eV above r²SCAN+rVV10's, whose gap is 0.30 eV with the supercell's settings. These values leave out spin–orbit coupling, which narrows the ground state's gap by 0.06 eV. Unless it is said below, a deep level stays put while those edges move, so its depth changes by that edge's shift.", "The level (0/−1) is shallow: no deeper state of its hole was found by a search that began in PBEsol, and a hydrogen-like model with a calculated band mass of 0.35 free-electron masses binds it by under 0.01 eV. The level (−1/−3) is where those two charges cross, but the charge −2 may be stable between them, since its hole might trap itself in so polar a crystal, and no distortion that would trap it was calculated. The charge of −1 may not be stable at all, since the state at a charge of −2 may lie lower.", "At a charge of −1, one Po atom nearby moves 1.1 Å towards the site, and then has 1 Sb at 3.00 Å and 3 Po at 3.16 to 3.59 Å. At a charge of −3, its 5 nearest Po (at first 2.92 to 3.36 Å away) move by up to 0.1 Å outwards and 0.4 Å inwards.", "These energies put the crystal 18 meV per atom above its competing phases of other formulas, which is within the functional's error, so it is taken as level with them, which narrows the chemical potentials' range or fixes them.", "These further numbers aren't settled. A state at a charge of −2 isn't counted, since a carrier might trap itself more deeply. If it is counted, then by r²SCAN+rVV10's own states, at −1, −2 and −3, the metastable (−2/−3) lies 0.07 eV below the conduction-band bottom.", "The level (−1/−3) lies inside r²SCAN's own conduction band, and would leave the gap if it moved with that edge to HSE06's. The level (−1/−3) lies so near the conduction-band bottom that the charge −3 may not be stable. Only the nearest neighbours are listed, so longer bonds may be left out."]}, "run_times": {"this_property": ["Our DFT code, r²SCAN single point (14 atoms, 18 k-points): 34 s on 4 vCPUs (Intel Xeon).", "Our DFT code, r²SCAN single point (14 atoms, 90 k-points): 42 s on 16 vCPUs (Intel Xeon).", "Our DFT code, r²SCAN single point with band energies, 5 runs (14 atoms): from 12 s (40 k-points, bands at 4 k-points) to 89 s (48 k-points, bands at 146 k-points) on 16 vCPUs, summing to 3.1 min.", "Our DFT code, HSE06 single point with band energies (14 atoms, 24 k-points, bands at 9 k-points): 3.3 min on 32 vCPUs (AMD EPYC).", "Our DFT code, r²SCAN DFPT Γ-point phonons, permittivity and Born charges with their ground state (14 atoms, 90 k-points): 1.8 h on 32 vCPUs (Intel Xeon).", "Our DFT code, r²SCAN DFPT Γ-point phonons with their ground state (14 atoms, 315 k-points): 9.4 h on 16 vCPUs (Intel Xeon).", "pydefect, finite-size charge corrections, 20 runs: 2 to 4 s each on 4 vCPUs, summing to 52 s.", "Its runs, timed or not, include those on the perfect crystal, and any on an element, but not those behind its hull of competing phases."]}}